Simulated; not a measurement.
{"formula": "In2TeO6", "space_group": "Pnnm", "property": "relaxed structure and formation energy", "method": {"name": "r²SCAN", "program": "dft", "known_error": "On oxides and halides in our tests, it missed measured formation enthalpies by 0.07 eV per atom and volumes by 1% on average. Its competing phases and elements may have used any of our builds. Put on one zero, their energies agreed within 0.13 meV per atom in nine of ten, but about one magnetic run in fifty ended in another state."}, "notes": ["A learned potential took the relaxation's first steps, and DFT finished it. No distortion of lower symmetry was looked for, except any that an order of spins or orbitals brings, so the crystal may be unstable against one.", "The values with spin–orbit coupling rest on a further run, with no atom moved. All the others leave it out.", "The hull is built from a list of measured and predicted phases of these elements, in the same method. Most of those were relaxed by a learned potential and then loosely by DFT, which in a few left the potential's cell as it was.", "A label such as O1 counts that element's sites, in the structure's order.", "The gap of an oxide of Zn, Cd, In or tetravalent Sn in r²SCAN is often half the real one."], "structure": {"cell": {"a": 5.071, "b": 5.405, "c": 8.764}, "sites": [["In", "4e", 0, 0, 0.1959], ["Te", "2c", 0, 0.5, 0], ["O", "4g", 0.1925, 0.1966, 0], ["O", "8h", 0.2143, 0.653, 0.1576]], "relaxed_in": "r²SCAN", "before_relaxation": {"source": "a calculated one from the Alexandria database", "space_group": "Pnnm", "cell": {"a": 5.157, "b": 5.478, "c": 8.87}, "sites": [["In", "4e", 0, 0, 0.1961], ["Te", "2c", 0, 0.5, 0], ["O", "4g", 0.1919, 0.1965, 0], ["O", "8h", 0.214, 0.6536, 0.1578]]}}, "values": {"formation_energy_eV_per_atom": -1.541, "energy_above_hull_meV_per_atom": 40, "cohesive_energy_eV_per_atom": 4.22, "band_gap_eV": 2.36, "gap_is_direct": true, "least_direct_gap_eV": 2.36, "density_g_per_cm3": 6.27, "volume_Å3_per_atom": 13.35, "magnetic_order": "none", "formation_energy_with_spin_orbit_eV_per_atom": -1.531, "band_gap_with_spin_orbit_eV": 2.36, "least_direct_gap_with_spin_orbit_eV": 2.36, "dimensions_of_bonding": 3, "is_polar": false, "nearest_neighbours_Å": {"Te–O": 1.91, "In–O": 2.11}, "neighbours": {"In": "6 O (2 at 2.11, 2 at 2.19 and 2 at 2.24 Å) [InO₆ octahedron, angles 72 to 105°]", "Te": "6 O (2 at 1.91 and 4 at 1.94 Å) [TeO₆ octahedron, angles 85 to 95°]", "O1": "1 Te at 1.91 Å and 2 In at 2.24 Å", "O2": "1 Te at 1.94 Å and 2 In at 2.11 and 2.19 Å"}, "shortest_distances_of_other_pairs_Å": {"In–In": 3.43}, "lowest_mixture_of_other_formulas": [{"formula": "In6TeO12", "space_group": "R-3", "share_of_atoms": 0.704, "formation_energy_eV_per_atom": -1.719, "structure_is_from": "the Materials Project"}, {"formula": "TeO3", "space_group": "R-3c", "share_of_atoms": 0.296, "formation_energy_eV_per_atom": -0.932, "structure_is_from": "the Materials Project"}], "energy_above_that_mixture_meV_per_atom": -55}, "notes_on_the_results": {"notes": ["Through its 6 O, In shares edges with 1 In and 2 Te, and corners with 4 In (In–O–In 126°) and 2 Te. Through its 6 O, Te shares edges with 4 In, and corners with 4 In.", "The formation energy is relative to tetragonal In, trigonal Te and O₂ molecules.", "The crystal lies 40 meV per atom above another structure of this formula, one from the Materials Project in space group P321. That structure has a formation energy of −1.581 eV per atom and 12.4 Å³ per atom, and is listed with 27 atoms in its primitive cell. On its own mesh of k-points, that structure's gap is 2.0 eV in r²SCAN. The Materials Project or the COD lists a sample in that space group.", "No moments survive from a start with parallel spins.", "The band gap is direct, at Γ."]}, "run_times": {"relaxation_and_ground_state": ["The learned potential PET-MAD, first guess at the structure, which DFT may not use (18 atoms): 22 s on 4 vCPUs (AMD EPYC).", "r²SCAN single point, 3 runs (18 atoms): from 8 s (24 k-points) to 18 s (150 k-points) on 4 vCPUs (AMD EPYC), summing to 39 s.", "r²SCAN relaxation (18 atoms, 36 k-points, 5 steps): 13 s on 4 vCPUs (AMD EPYC).", "r²SCAN single point with band energies (18 atoms, 36 k-points, bands at 70 k-points): 8 s on 16 vCPUs (AMD EPYC).", "r²SCAN single point with band energies (18 atoms, 36 k-points, bands at 4 k-points): 8 s on 4 vCPUs (AMD EPYC).", "r²SCAN+SOC single point with band energies (18 atoms, 24 k-points, bands at 13 k-points): 10 s on 16 vCPUs (AMD EPYC).", "Together these used 10 vCPU-minutes."]}}